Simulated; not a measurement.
{"formula": "CdSc2Se4", "space_group": "Fd-3m", "property": "effective masses", "method": {"name": "r²SCAN+rVV10 without spin–orbit coupling or phonons, as the bare bands' conductivity masses, averaged over each edge's carriers at 300 K", "program": "The DFT code and BoltzTraP2 26.3.1", "known_error": "In our tests against HSE06 with spin–orbit coupling, r²SCAN's mean masses were 8% off for the electrons of 12 semiconductors and 13% off for the holes of nine, which were mostly too light."}, "notes": ["The distance to the next band is the least at one k-point, among the states within 0.1 eV of the edge.", "Spin–orbit coupling splits a degenerate valence top, and in our tests on nine cubic crystals made the holes' density-of-states mass 1.8 times lighter."], "caution": "The crystal's structure or ground state is in some doubt; see the notes after the results.", "structure": {"origin_choice": 2, "cell": {"a": 11.229}, "sites": [["Cd", "8a", 0.125, 0.125, 0.125], ["Sc", "16d", 0.5, 0.5, 0.5], ["Se", "32e", 0.2596, 0.2596, 0.2596]], "relaxed_in": "r²SCAN+rVV10", "starting_structure": "a calculated one from the Materials Project"}, "values": {"electron_mass_mₑ": 0.26, "electron_density_of_states_mass_mₑ": 0.24, "effective_density_of_conduction_states_at_300_K_per_cm3": 3e+18, "conduction_bottom_at": "Γ", "distance_to_the_next_conduction_band_eV": 0.73, "hole_mass_mₑ": 0.71, "hole_density_of_states_mass_mₑ": 1.8, "effective_density_of_valence_states_at_300_K_per_cm3": 6e+19, "valence_top_at": "Γ", "distance_to_the_next_valence_band_eV": 0.0}, "ground_state": {"method": "r²SCAN+rVV10", "program": "dft", "energy_above_hull_meV_per_atom": 0, "magnetic_order": "none"}, "notes_on_the_results": {"notes": ["Three bands meet at the valence top.", "The remaining notes are on the crystal's structure and ground state.", "At its size, the gap in r²SCAN+rVV10 is typically 20 to 40% too narrow, by our tests, and can be under half the real one."]}, "run_times": {"this_property": ["r²SCAN+rVV10 single point with band energies (14 atoms, 4×4×4 k-mesh, bands at 16 k-points): 18 s on 4 vCPUs (AMD EPYC).", "r²SCAN+rVV10 single point with band energies, 5 runs (14 atoms, 4×4×4 k-mesh): from 8 s (bands at 56 k-points) to 25 s (bands at 320 k-points) on 16 vCPUs (AMD EPYC), summing to 80 s.", "BoltzTraP2, band interpolation and Boltzmann transport (14 atoms, 4 bands, 211 irreducible k-points): 5 s on 4 vCPUs (AMD EPYC).", "Together these used 23 vCPU-minutes."]}}